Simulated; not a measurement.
{"formula": "Sr3Al3Ge2SbO14", "space_group": "P321", "property": "lattice thermal conductivity", "of": {"temperature_K": 600}, "method": {"name": "the phonons' Boltzmann equation with three-phonon, four-phonon and isotope scattering, and wave-like tunnelling between branches, on forces from r²SCAN", "program": "The DFT code, phono3py 4.13 and FourPhonon 1.3, with our own scripts for the force constants", "known_error": "In our test of r²SCAN near 300 K on 7 crystals with such strongly damped phonons, it was typically a factor of 1.4 from the measured value, and mostly too low."}, "notes": ["The crystal is taken as perfectly ordered, and any mixing of its elements on one kind of site, as in a solid solution, would usually lower the conductivity, and greatly if their masses differ widely.", "The conductivity is a mean over directions, for the perfect lattice as it is at 0 K, whether or not that survives to this temperature.", "The force constants were fitted to the forces in 62 randomly displaced supercells, with Born charges found by perturbation theory with r²SCAN.", "The strongest bonds set the cubic forces' share, which says little of a loosely held atom.", "The carriers' medians are weighted by the heat that each mode carries, and that of the free path needn't be the product of the other two. These medians follow whichever modes still carry the heat, so more scattering can raise them.", "Branches are counted from the lowest at each wavevector.", "The phonons' mesh has 225 wavevectors, and a listed mode's share of the heat is that of all its equivalent wavevectors together. The modes nearest Γ also stand for the longer waves that the mesh misses, so their shares, and those of the lowest frequencies, depend on the mesh. The four-phonon rates are sampled at random, so the lifetime and share of a mode that is scattered mostly that way can be far off.", "Tunnelling between branches is in the conductivity, and is left out of the shares of the heat and of the medians.", "The grains' walls are taken to scatter every phonon. The values by axis within one grain have the bulk crystal's tunnelling.", "An element's sites are numbered in the order in which the structure lists them.", "Wavevectors q are in the reciprocal axes of the conventional cell.", "The values leave out spin–orbit coupling.", "The remaining notes are on the crystal's structure and ground state.", "The gap in r²SCAN is typically 20 to 30% too narrow, by our tests."], "caution": "Some of these results are doubtful; see the notes after them.", "values": {"conductivity_W_per_m_K": 1.5, "conductivity_by_axis_W_per_m_K": {"a": 1.4, "b": 1.4, "c": 1.8}, "isotopically_pure_conductivity_W_per_m_K": 1.5, "conductivity_in_100_nm_grains_W_per_m_K": 1.5, "conductivity_by_axis_within_one_100_nm_grain_W_per_m_K": {"a": 1.4, "b": 1.4, "c": 1.7}, "frequency_below_which_heat_is_carried_in_100_nm_grains_cm-1": {"50%": 73, "90%": 376}, "percent_of_heat_by_the_lowest_three_branches_in_100_nm_grains": 54, "lattice_thermal_diffusivity_mm2_per_s": 0.54, "isochoric_heat_capacity_MJ_per_m3_K": 2.86, "heat_carriers": {"median_free_path_nm": 4.2, "median_speed_km_per_s": 2.7, "median_lifetime_ps": 1.6, "percent_of_heat_capacity_that_carries_half_the_heat": 0.89}, "frequency_below_which_heat_is_carried_cm-1": {"50%": 62, "90%": 355}, "percent_of_heat_by_frequency_cm-1": {"0 to 100": 66, "100 to 200": 13, "200 to 300": 7, "300 to 400": 6, "400 to 500": 2, "500 to 600": 1, "600 to 700": 0, "700 to 800": 4, "over 800": 1}, "percent_of_heat_by_branch": {"1": 25, "2": 28, "3": 6, "4": 4, "5": 3, "6": 1, "7 to 69": 33}, "modes_that_carry_the_most_heat": [{"branch": 1, "at": "q = (1/5, 0, 0)", "equivalent_wavevectors": 6, "frequency_cm-1": 29, "speed_km_per_s": 3.0, "lifetime_ps": 9.0, "percent_of_heat": 7.1}, {"branch": 2, "at": "q = (1/5, 0, 0)", "equivalent_wavevectors": 6, "frequency_cm-1": 33, "speed_km_per_s": 3.4, "lifetime_ps": 6.9, "percent_of_heat": 6.8}, {"branch": 2, "at": "q = (0, 0, 1/9)", "equivalent_wavevectors": 2, "frequency_cm-1": 27, "speed_km_per_s": 3.6, "lifetime_ps": 12, "percent_of_heat": 3.6}, {"branch": 1, "at": "q = (0, 1/5, 1/9)", "equivalent_wavevectors": 6, "frequency_cm-1": 35, "speed_km_per_s": 2.8, "lifetime_ps": 6.5, "percent_of_heat": 3.6}, {"branch": 1, "at": "q = (0, 0, 1/9)", "equivalent_wavevectors": 2, "frequency_cm-1": 27, "speed_km_per_s": 3.5, "lifetime_ps": 12, "percent_of_heat": 3.3}, {"branch": 2, "at": "q = (1/5, 0, 1/9)", "equivalent_wavevectors": 6, "frequency_cm-1": 42, "speed_km_per_s": 3.4, "lifetime_ps": 4.0, "percent_of_heat": 3.2}, {"branch": 2, "at": "q = (0, 1/5, 1/9)", "equivalent_wavevectors": 6, "frequency_cm-1": 37, "speed_km_per_s": 2.8, "lifetime_ps": 5.9, "percent_of_heat": 3.2}, {"branch": 1, "at": "q = (1/5, 0, 1/9)", "equivalent_wavevectors": 6, "frequency_cm-1": 38, "speed_km_per_s": 3.0, "lifetime_ps": 4.5, "percent_of_heat": 2.8}], "heat_capacity_weighted_anharmonic_linewidth_percent_of_frequency": 4.9, "cubic_forces_at_classical_thermal_displacements_percent_of_harmonic": 21, "four_phonon_percent_of_heat_carrying_phonons_scattering": 24, "tunnelling_percent_of_conductivity": 46}, "structure": {"cell": {"a": 8.311, "c": 5.051}, "sites": [["Sr", "3e", 0.4259, 0, 0], ["Al", "3f", 0.7512, 0, 0.5], ["Ge", "2d", "1/3", "2/3", 0.4771], ["Sb", "1a", 0, 0, 0], ["O", "2d", "1/3", "2/3", 0.8167], ["O", "6g", 0.0968, 0.2195, 0.7633], ["O", "6g", 0.1586, 0.6998, 0.334]], "relaxed_in": "r²SCAN", "starting_structure": "a calculated one from the Materials Cloud three-dimensional crystals database, as copied in the data set Massive Atomic Diversity"}, "ground_state": {"method": "r²SCAN", "program": "dft", "energy_above_hull_meV_per_atom": 0, "magnetic_order": "none"}, "notes_on_the_results": {"notes": ["The conductivity would be 27% higher without four-phonon scattering, and unchanged in the relaxation-time approximation.", "Our own correction for the longest sound waves, which phono3py's mesh samples poorly, gives 8% of the conductivity.", "Tunnelling isn't calculated again for the mean values without four-phonon scattering, with one isotope of each element and in grains, but is held at 0.71 W/(m K).", "By the fitted force constants, the lowest optical mode at Γ is 63 cm⁻¹, with 70% of its kinetic energy on O (68% on O3) and 23% on Sr; and the lowest mode of the waves that double the cell, at M, is 64 cm⁻¹, moving the atoms mostly perpendicular to c, with 33% of its kinetic energy on Sr, 25% on O (14% on O2), 23% on Sb and 12% on Ge.", "At 600 K its phonons are strongly damped. Heat then also shifts their frequencies, which is left out, and can change the value by a third or more.", "A separate calculation of its harmonic spectrum, by frozen waves, found no imaginary mode at its own wavevectors."]}, "run_times": {"this_property": ["Drawing of randomly displaced supercells: 2 s on 4 vCPUs (Intel Xeon).", "r²SCAN single point, 56 runs: from 10 s (115 atoms, 2 k-points) to 38 s (115 atoms, 2×2×2 k-mesh) on 16 vCPUs (AMD EPYC), summing to 15 min.", "r²SCAN single point, 10 runs: from 22 s to 29 s (both of those: 69 atoms, 4 k-points) on 4 vCPUs (AMD EPYC), summing to 4.3 min.", "r²SCAN DFPT permittivity and Born charges with their ground state (23 atoms, 36 k-points, further k-points of its own for the field's response): 24 s on 16 vCPUs (AMD EPYC).", "phono3py and FourPhonon, phonon Boltzmann transport with three-phonon scattering and randomly sampled four-phonon processes, after a fit of force constants to given forces (23 atoms, 225 three-phonon q-points): 3.1 min on 16 vCPUs (AMD EPYC).", "Together these used 5.2 vCPU-hours."]}}